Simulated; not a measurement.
{"formula": "In2O3", "space_group": "Ia-3", "property": "point defect", "of": {"defect": "interstitial Si"}, "method": {"name": "r²SCAN supercell at one k-point, searched from several starting structures in PBEsol, relaxed in VASP, given its energies by single points in our DFT code, corrected for its size, and set against HSE06's band edges, with VASP's changes of energy in a larger supercell of 160 atoms", "program": "VASP 6.6.1 for the supercells' structures, with our DFT code for their energies, our DFT code for the band edges and the permittivity, and pydefect 0.10.1 for the correction", "known_error": "This sort of defect wasn't checked systematically, but donors' levels deeper than 0.1 eV were 0.4 eV from measured ones on average, and anion vacancies' 0.6 eV; formation energies were 0.5 eV off for Schottky and Frenkel pairs, nearly all in halides, and a like calculation of neutral oxygen vacancies was 0.8 eV off; those tests had no larger supercell. All those tests but the oxygen vacancies' had VASP's energies for the supercells, and not our DFT code's. The cells weren't relaxed again in our DFT code, which would usually change the energies only slightly."}, "notes": ["The remaining notes are on the crystal's structure and ground state.", "The gap of an oxide of Zn, Cd, In or tetravalent Sn in r²SCAN is often half the real one."], "caution": "Some of these results are doubtful; see the notes after them.", "values": {"host_band_gap_eV": 2.6, "stable_charges": [4, 3], "further_charges_may_be_stable": true, "transition_levels": [{"charges": "+4/+3", "above_valence_band_eV": null, "below_conduction_band_eV": null}], "formation_energy_with_fermi_level_at_valence_band_top_eV": {"+4": -6.61, "+3": null}, "formation_energy_with_fermi_level_in_mid_gap_eV": -1.42, "growth_for_these_energies": {"favours_the_defect": "most", "chemical_potentials_from_elements_at_0_K_eV": {"Si": -3.05}, "in_equilibrium_with": ["solid InO from Alexandria", "solid In₂Si₂O₇ from the Materials Project"]}}, "structure": {"cell": {"a": 10.158}, "sites": [["In", "8a", 0, 0, 0], ["In", "24d", 0.2839, 0, 0.25], ["O", "48e", 0.0954, 0.1402, 0.6321]], "relaxed_in": "r²SCAN", "starting_structure": "a measured one from the Crystallography Open Database"}, "ground_state": {"method": "r²SCAN", "program": "our DFT code", "energy_above_hull_meV_per_atom": 0, "magnetic_order": "none"}, "notes_on_the_results": {"notes": ["Charges from +4 to 0 were calculated, in a supercell of 80 atoms whose images lie 10.2 Å apart. There, at one mean-value k-point, away from Γ, VASP relaxed 21 defect structures with PBEsol, and then, with r²SCAN, the best at each charge that the defect held. A relaxation stops, often at its first step in the second functional, once it is predicted to gain under 4 meV more in the first or 8 meV in the second, and that gain is counted. One that runs out of steps may have up to 50 meV left. The size correction (after Kumagai and Oba) uses a static permittivity of 10.5.", "Aligned by the mean electrostatic potential, HSE06's valence-band top lies 0.72 eV below r²SCAN's, and its conduction-band bottom 0.21 eV above r²SCAN's, whose gap is 1.66 eV with the supercell's settings. Unless it is said below, a deep level stays put while those edges move, so its depth changes by that edge's shift.", "The formation energies and levels are from single points in our DFT code with r²SCAN, at the same k-point, on the structures that VASP relaxed: the perfect cell's and the defect's at charges of +4, +1 and 0. The elements' energies are our DFT code's too, as the chemical potentials are. The structures, the spins, the orbitals that decide which states count, the band masses and the changes in the larger supercell are VASP's. So are r²SCAN's own gap and band edges above. Any other structure's energy is VASP's, plus the two codes' difference at the nearest of those charges.", "With r²SCAN, VASP also relaxed the states that are stable or nearly so in a larger supercell, of 160 atoms whose images lie 14.4 Å apart, and corrected them likewise. That changed their energies by −0.01 eV at +4. The results include those changes, while the structures and any other state's energy are the first cell's. Counting from the valence-band top, the first cell alone gave (+4/+3) not settled; (+3/+2) not settled; (+2/+1) not settled; (+1/0) not settled.", "The level (+4/+3) isn't settled: at a charge of +3, no state was found that holds its electron, but with a calculated band mass of 0.21 free-electron masses that would be bound too tightly for a hydrogen-like model. It isn't known whether the defect can turn negative.", "At a charge of +4, it has 4 O at 1.63 to 1.65 Å, and 2 O atoms have moved 0.7 Å towards it.", "From its element at 0 K, whatever else that would form, it costs 3.05 eV less.", "These further numbers aren't settled. States at a charge of +3 and +2 aren't counted, since some of the charge is in a band. If they are counted, then by r²SCAN's own states, at +4, +3, +2, +1 and 0, (+4/+3) lies 0.23 eV below the conduction-band bottom, (+3/+2) lies 0.15 eV inside the conduction band, (+1/0) lies 0.74 eV inside the conduction band and (+2/+1) lies 1.77 eV inside the conduction band. A carrier in a wide orbital is counted from its band edge there, and moves with it from r²SCAN to HSE06. The energy of so spread an electron depends on the cell. At its one k-point, the perfect crystal's lowest empty level lies 0.92 eV above the conduction-band bottom.", "Whether a charge more negative than +3 is stable isn't known, since that turns on an energy that this method can't give.", "These numbers aren't settled, and are only for information. With the Fermi level at the valence-band top, the formation energy came out at −4.26 eV or less at a charge of +3, −1.90 eV or less at +2, 0.60 eV or less at +1 and 3.17 eV or less at 0. A bound isn't a run's energy, but that of the next charge with a weakly bound carrier added.", "O₂ is taken as no richer than at 1000 K and 1 bar, and all else is at 0 K. With the Fermi level less than 1.65 eV above the valence-band top its energy is below zero, so it would form until it had pushed the Fermi level back.", "The size correction reaches 3.3 eV in the first supercell, so the energy at a charge of +4 is less sure. Only its likeliest places were calculated, so a lower one may have been missed. Only the nearest neighbours are listed, so longer bonds may be left out. HSE06 often makes so wide a gap too narrow, by a few tenths of an eV or, in the widest, by over 2 eV, so levels may lie further from one edge or both than is given, and one just inside the true gap may be missed. The edges' error also passes into the formation energies of charged states, and of those with a shallow or localised carrier.", "This defect has settled charges or levels only in r²SCAN, so no other functional confirms them."]}, "run_times": {"this_property": ["Our DFT code, r²SCAN single point, 5 runs: from 7 s (40 atoms, 3×3×3 k-mesh) to 38 s (81 atoms, 1 k-point, spin-polarised, charged cell) on 4 vCPUs, summing to 1.7 min.", "Our DFT code, HSE06 single point with band energies (40 atoms, 3×3×3 k-mesh, bands at 4 k-points): 1.7 min on 32 vCPUs (AMD EPYC).", "Our DFT code, r²SCAN single point with band energies (40 atoms, 32 k-points, bands at 4 k-points): 18 s on 4 vCPUs (AMD EPYC).", "Our DFT code, r²SCAN DFPT Γ-point phonons, permittivity and Born charges with their ground state (40 atoms, 3×3×3 k-mesh, further k-points of its own for the field's response): 2.6 min on 16 vCPUs (AMD EPYC).", "pydefect, finite-size charge corrections, 20 runs: 2 to 4 s each on 4 vCPUs, summing to 43 s.", "Its runs, timed or not, include those on the perfect crystal, and any on an element, but not those behind its hull of competing phases."]}}